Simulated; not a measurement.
{"formula": "Na2LaYF8", "space_group": "I-4m2", "property": "relaxed structure and formation energy", "method": {"name": "r²SCAN", "program": "dft", "known_error": "On oxides and halides in our tests, it missed measured formation enthalpies by 0.07 eV per atom and volumes by 1% on average. Its competing phases and elements may have used any of our builds. Put on one zero, their energies agreed within 0.13 meV per atom in nine of ten, but about one magnetic run in fifty ended in another state."}, "notes": ["A learned potential took the relaxation's first steps, and DFT finished it. No distortion of lower symmetry was looked for, except any that an order of spins or orbitals brings, so the crystal may be unstable against one.", "The hull is built from a list of measured and predicted phases of these elements, in the same method. Most of those were relaxed by a learned potential and then loosely by DFT, which in a few left the potential's cell as it was.", "In our tests the cohesive energies of 22 transition metals missed by 0.4 eV per atom on average, and a compound carries its elements' errors in proportion.", "A label such as Na1 counts that element's sites, in the structure's order.", "Our list of phases has no other structure of this formula, so none was compared.", "The gap of a halide in r²SCAN is typically 25 to 35% too narrow, by our tests."], "values": {"formation_energy_eV_per_atom": -3.974, "energy_above_hull_meV_per_atom": 26, "cohesive_energy_eV_per_atom": 5.41, "band_gap_eV": 7.43, "gap_is_direct": true, "least_direct_gap_eV": 7.43, "density_g_per_cm3": 4.2, "volume_Å3_per_atom": 14.02, "magnetic_order": "none", "dimensions_of_bonding": 3, "is_polar": false, "nearest_neighbours_Å": {"Y–F": 2.29, "La–F": 2.41, "Na–F": 2.43}, "neighbours": {"Na1": "8 F at 2.43 Å [NaF₈ cube]", "Na2": "8 F at 2.44 Å [NaF₈ cube]", "La": "8 F at 2.41 Å [LaF₈ cube]", "Y": "8 F at 2.29 Å [YF₈ cube]", "F": "1 Y at 2.29 Å, 1 La at 2.41 Å and 2 Na at 2.43 and 2.44 Å"}, "shortest_distances_of_other_pairs_Å": {"Na–Na": 3.9, "Na–La": 3.9, "Na–Y": 3.9, "La–Y": 3.9}, "lowest_mixture_of_other_formulas": [{"formula": "NaYF4", "space_group": "P3", "share_of_atoms": 0.5, "formation_energy_eV_per_atom": -4.011, "structure_is_from": "the Materials Project"}, {"formula": "LaF3", "space_group": "P-3c1", "share_of_atoms": 0.333, "formation_energy_eV_per_atom": -4.508, "structure_is_from": "the Materials Project"}, {"formula": "NaF", "space_group": "Fm-3m", "share_of_atoms": 0.167, "formation_energy_eV_per_atom": -2.951, "structure_is_from": "the Materials Project"}], "energy_above_that_mixture_meV_per_atom": 26}, "structure": {"cell": {"a": 5.52, "c": 11.04}, "sites": [["Na", "2a", 0, 0, 0], ["Na", "2c", 0, 0.5, 0.25], ["La", "2b", 0, 0, 0.5], ["Y", "2d", 0, 0.5, 0.75], ["F", "16j", 0.2368, 0.2601, 0.6294]], "relaxed_in": "r²SCAN", "before_relaxation": {"source": "a calculated one from the Alexandria database", "space_group": "I-4m2", "cell": {"a": 5.599, "c": 11.135}, "sites": [["Na", "2a", 0, 0, 0], ["Na", "2c", 0, 0.5, 0.25], ["La", "2b", 0, 0, 0.5], ["Y", "2d", 0, 0.5, 0.75], ["F", "16j", 0.2343, 0.2591, 0.6288]]}}, "notes_on_the_results": {"notes": ["Through its 8 F, each Na shares edges with 4 Na, 4 La and 4 Y. Through its 8 F, La shares edges with 8 Na and 4 Y. Through its 8 F, Y shares edges with 8 Na and 4 La.", "The formation energy is relative to bcc Na, double hcp La, hcp Y (ferromagnetic in r²SCAN, unlike the real metal; the moments lower that metal by about 40 meV per Y atom) and F₂ molecules.", "No moments survive from a start with parallel spins.", "The band gap is direct, at Γ."]}, "run_times": {"relaxation_and_ground_state": ["The learned potential PET-MAD, first guess at the structure, which DFT may not use (12 atoms): 12 s on 4 vCPUs (Intel Xeon).", "r²SCAN single point, 2 runs (12 atoms): 14 s (75 k-points, spin-polarised) and 15 s (245 k-points) on 4 vCPUs (Intel Xeon).", "r²SCAN relaxation (12 atoms, 75 k-points, 5 steps): 22 s on 4 vCPUs (Intel Xeon).", "r²SCAN single point with band energies, 2 runs (12 atoms, 75 k-points): 9 s (bands at 3 k-points) and 14 s (bands at 61 k-points) on 4 vCPUs.", "Together these used 5.7 vCPU-minutes."]}}